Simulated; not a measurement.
{"title": "Selective deposition: MoCl₅ [molybdenum pentachloride] on a layer of the inhibitor IMe [1,3-dimethylimidazol-2-ylidene] on bare TiN(100)", "layer": {"each_molecule_binds_by": "IMe → C₅H₇N₂* + ½ H₂", "molecules_in_the_full_cell": 6, "molecules_per_nm2": 3.4, "note": "The layer is taken as given here, whether or not it would form and last at a process's temperature."}, "notation": "A star marks what is bound to the surface, and an inhibitor's group is written as its formula in square brackets.", "series": [{"series": "Selective deposition: MoCl₅ [molybdenum pentachloride] on a layer of IMe [1,3-dimethylimidazol-2-ylidene] on each surface", "what_changes": "the surface"}, {"series": "Selective deposition: each precursor on a layer of IMe [1,3-dimethylimidazol-2-ylidene] on bare TiN(100)", "what_changes": "the precursor"}, {"series": "Selective deposition: MoCl₅ [molybdenum pentachloride] on a layer of each inhibitor on bare TiN(100)", "what_changes": "the inhibitor"}], "method": {"slab": "The slab was cut from the bulk crystal, with 4 atomic layers. The lowest 2 are held at the bulk's places. Its pattern was then repeated in a wider cell. Learned potentials proposed the layer's packing. For this record DFT relaxed all but the 80 held atoms of the slab's 244 (Ti₈₀C₃₀H₄₂N₉₂), in a periodic cell of 13.36 by 13.36 Å at 90° (1.78 nm²) that is 27.5 Å high. Those atoms and that height are the full layer's.", "dft": "Plane-wave PAW DFT, with a cutoff of 510 eV (around which the plane waves fade out), a 2×2 mesh of k-points shifted from Γ by 0.5 and 0.5 of a step, Gaussian smearing of 0.2 eV and a dipole correction. Each gas is one molecule in a box, at the same cutoff. Structures were converged on r²SCAN+rVV10's own forces, to 0.05 eV/Å, or at worst 0.1, unless a doubt says otherwise, by our optimiser, in which a learned potential only chooses the next point. Each energy is then a single point with a search for lower electronic states, magnetic ones included. The values in optB88-vdW and rev-vdW-DF2 are such single points on r²SCAN+rVV10's structures, and not those methods' own minima or saddles.", "search": "The structures were proposed by the potential PET-MAD (PET-MAD-S 1.6, learned from r²SCAN without spin), with D3(BJ) added. For binding, the whole precursor was dropped on the layer from up to 22 starts, and the lowest were briefly annealed with the layer. A reaction's own start counts as bound too, unless the potential's way in to it has a hump that would hinder it. A lower start behind such a hump is noted, or listed as a reaction if it binds by over 1.8 eV. Each search's energies count from the lowest, in DFT, of a few forms of the layer alone, among them any lower one that it had itself made. These reactions were searched, unless a note says otherwise: the sort that is fastest on the clean face and up to two others, at the roomiest places that the layer leaves, and the likeliest of a few sorts of attack on the inhibitor. For each, the precursor was lowered into the layer from up to 22 starts, held with its bonds half made, and annealed. The lowest structures were climbed to saddles, or scanned along those bonds. Where the top was low, the precursor was also drawn back out by stages, to look for a higher point on its way in. DFT then converged the best path's top and its products, but didn't follow the path between them. A saddle has a negative curvature in DFT along the reacting bonds, and may have soft unstable motions besides. Where none was reached, the top is a structure that springs held, without the springs' energy, which can lie above or below the true saddle. Where the way in has a top too, the values are for the one whose free energy at 500 K is estimated to be higher, and each rate takes whichever is higher by its own method and temperature. A second learned potential also annealed some of the best structures, and its structure is used where DFT found that clearly lower. A lower pose or path, or another reaction altogether, may exist.", "states": "All of these are r²SCAN+rVV10's, unless a key names another method. An atom's number is its place in the cell, and a bonded neighbour is any atom within about 1.3 times the sum of the covalent radii, which at a saddle can be a mere contact. Energies count from the surface before the step, with any arriving gas far away. The dipole is the whole cell's, and is positive where its positive end is on top. The room above a site is the mean distance to the inhibitors' nearest heavy atom from points 1.5, 3 and 4.5 Å above it, each counted up to 6 Å.", "rates": "Rates are by transition-state theory, from each named method's energies on r²SCAN+rVV10's structures, with a value for each temperature. The spread is the range of the methods' logarithms. rev-vdW-DF2 and optB88-vdW are close kin, so their agreement shows little. Gases are ideal, with their translation, rigid rotation, symmetry number and spin. Estimated vibrations come from a rule of ours, which turns a gas's rigid motions into soft vibrations and is fitted to calculated ones, so their prefactors are only typical ones. On 919 calculated states, most of them outside that fit, it misses the free energy's thermal part by 12% on average (about 13-fold in a rate at 280 °C), and by far more with bulky ligands, so it's shifted to match a like calculated state where there is one. Every site is taken to cover 0.2 nm², to match the calculated one, to ignore its neighbours and to trap each molecule that strikes it while it's empty. Desorption follows from that by detailed balance. “At once” marks a constant over kT/h, about 10¹³ s⁻¹, where this theory fails and no spread is given. Tunnelling, other conformers and a weakly bound molecule's free gliding are left out, so the spread isn't the whole error. These are single steps on an ideal face, and not rates of growth."}, "known_errors": ["This method's transition states missed our check against measurements: r²SCAN+rVV10 put 18 of 19, mostly of small molecules on silicon and metals, lower against the gas than experiments do, and was off by 0.38 eV on average (76% of their mean size, or 3.7 decades in a rate at 250 °C), and rev-vdW-DF2 by 0.30 eV (59%). A second check judged r²SCAN+rVV10's mean errors by pass marks that we fixed beforehand. Its measurements are mostly of small molecules, and its desorptions mostly of weakly bound ones, near 200 K. The 55 free-energy barriers to desorption from metals were 22% off, mostly too high, which passes, but is no better than guessing one value for all (rev-vdW-DF2 was 30% off, mostly too low, and misses). Without Au and Ag r²SCAN+rVV10's error is 32%, which would miss. The 31 on bare oxides and graphite were 18% off, which passes (rev-vdW-DF2 was 29% off, and misses). The 20 prefactors of desorption were 1.5 decades off, mostly too high, which only just passes, but is no better than guessing one value for all. The 16 free-energy barriers to a first reaction on metals were 26% off, mostly too low, which misses (rev-vdW-DF2 was 26% off, mostly too low, and misses). The 14 free-energy barriers to a layer's decomposition on metals were 51% off, mostly too high, which misses, and is no better than guessing one value for all (rev-vdW-DF2 was 50% off, and misses). The worst was four times too high, in a perfect layer that left its fragments no free site, and 3 more layers gave no value. The 10 chances that a precursor reacts at a collision were 4.2 decades off, too high in 8, which misses, and is no better than guessing one value for all (rev-vdW-DF2 was 4.0 decades off, too high in 8, and misses). About half of those references are our estimates from the dose that saturates a face, whereas the calculation is for its best site. The 12 chances that H₂ or CH₄ reacts at a collision with a metal were 1.6 decades off, too high in 12, which passes (rev-vdW-DF2 was 1.0 decades off, too high in 10, and passes). The 43 full layers' densities were 27% off, which misses. On metals the outcome was right for 42 of 43 molecules that react on heating, and 18 of 27 that leave whole, which misses. Another 5 of its slowest cases hadn't ended. No rate was checked for a precursor of Mo, Ru or Hf, on a native oxide, or for any precursor on a layer.", "The layer is one packing in a small periodic cell, on an ideal slab, and a missing molecule repeats in every cell. A real layer has a range of gaps, and boundaries and dirt, and can spread aside to make room. A co-reactant can also change it, as by hydrolysing a silane's remaining ligands. So these numbers don't say whether a real film grows. No barrier in a layer has been checked against a measurement.", "Forty cases on layers were searched again, from another seed and with twice the effort. In r²SCAN+rVV10, 76 bound states moved by 0.06 eV on average (5% of the binding), and three were lower by 0.2 to 0.9 eV. 126 reactions' tops moved by 0.15 eV (13% of their mean distance from the gas's level): 12 were lower by 0.2 to 1.3 eV, and 14 higher by 0.2 to 1.0. So the fastest rate at 250 °C moved over a hundredfold on 17 of 75 faces. Both searches share their potentials and their rules for sites, and can miss the same path.", "Outside the rates, energies are electronic ones, extrapolated to no smearing, with no zero-point, thermal or entropy terms and no spin–orbit coupling. They hold for this slab and coverage, and the slab's size wasn't varied for this case.", "These are calculated steps on ideal slabs, and no forecast of whether or where a film grows, even where the methods agree. A rule that we built on such steps called 22 of 50 published cases of selective deposition rightly (44%), where always saying “no selectivity” gets 25."], "on_the_full_layer": {"the_layer_alone": {"room_above_the_roomiest_site_Å": 2.9, "work_function_eV": 1.55, "dipole_e_Å": 0.93}, "binding": {"value": {"quantity": "adsorption energy of the whole precursor, which is negative where it binds", "eV": {"r²SCAN+rVV10": -4.88, "optB88-vdW": -4.16, "rev-vdW-DF2": -3.77}, "agreement": "The slab's 3 methods with dispersion agree on the sign, and span 1.11 eV, or 23% of r²SCAN+rVV10's value."}, "held_by": "bonding of its Cl to the face's Ti and bonding of its Mo to an inhibitor's C", "shortest_distances_Å": {"its Mo to an inhibitor's C": 2.65, "its Cl to the face's Ti": 2.59}, "height_of_its_Mo_above_the_undisturbed_layer's_highest_heavy_atom_Å": 0.5, "bader_charge_of_the_bound_molecule_e": -1.65}, "reactions": [{"sort": "scission of its Mo–Cl bond", "equation": "MoCl₅ → MoCl₄* + Cl*", "outcome": "Its products didn't keep their bonds as DFT relaxed them."}], "not_searched": ["No further reaction was searched, since in the learned potential the precursor reacts freely with the face itself."], "note_on_the_rates": "The bound precursor hardly leaves at these temperatures, so its metal is taken up however slowly it then reacts.", "rates": {"celsius": [250, 400, 550], "gas_pressure_Pa": 10, "log10_collisions_with_a_site_per_second": [4.1, 4.1, 4.0], "the_whole_molecule": {"vibrations": "estimated", "entropy_of_adsorption_J_per_mol_K_at_400_C_and_1_bar": -218, "desorption": {"log10_prefactor_per_second_at_400_C": 19.3, "arrhenius_activation_energy_eV_at_400_C": {"r²SCAN+rVV10": 4.79, "rev-vdW-DF2": 3.68, "optB88-vdW": 4.08}, "log10_rate_constant_per_second": {"r²SCAN+rVV10": [-26.9, -16.6, -10.1], "rev-vdW-DF2": [-16.2, -8.3, -3.3], "optB88-vdW": [-20.0, -11.2, -5.7], "spread": [10.7, 8.3, 6.8]}}, "log10_share_of_sites_taken_if_it_did_not_react": {"r²SCAN+rVV10": [0.0, 0.0, 0.0], "rev-vdW-DF2": [0.0, 0.0, 0.0], "optB88-vdW": [0.0, 0.0, 0.0], "spread": [0.0, 0.0, 0.0]}}}, "notes_on_the_results": {"doubts": ["No reaction with lasting products was found, which doesn't show that there is none."]}}, "on_the_layer_with_one_molecule_missing": {"doubts": ["Some of these results are doubtful; see the notes after them."], "the_layer_alone": {"room_above_the_roomiest_site_Å": 3.1, "work_function_eV": 1.69, "dipole_e_Å": 0.81}, "binding": {"doubts": ["Some of these results are doubtful; see the notes after them."], "value": {"quantity": "adsorption energy of the whole precursor, which is negative where it binds", "eV": {"r²SCAN+rVV10": -5.93, "optB88-vdW": -5.33, "rev-vdW-DF2": -5.06}, "agreement": "The slab's 3 methods with dispersion agree on the sign, and span 0.87 eV, or 15% of r²SCAN+rVV10's value."}, "held_by": "bonding of its Cl to the face's Ti and bonding of its Mo to the face's N", "shortest_distances_Å": {"its Cl to the face's Ti": 2.42}, "height_of_its_Mo_above_the_undisturbed_layer's_highest_heavy_atom_Å": -2.3, "bader_charge_of_the_bound_molecule_e": -1.71, "notes": ["optB88-vdW's values are less sure, since the program warned of the bound precursor and the layer alone (density in vacuum).", "rev-vdW-DF2's values are less sure, since the program warned of the bound precursor and the layer alone (density in vacuum)."], "notes_on_the_results": {"doubts": ["The program warned of the electronic state or energy of the bound precursor (density in vacuum)."]}}, "reactions": [{"sort": "scission of its Mo–Cl bond", "equation": "MoCl₅ → MoCl₄* + Cl*", "outcome": "Its products didn't keep their bonds as DFT relaxed them."}], "not_searched": ["No further reaction was searched, since in the learned potential the precursor reacts freely with the face itself."], "note_on_the_rates": "The bound precursor hardly leaves at these temperatures, so its metal is taken up however slowly it then reacts.", "rates": {"celsius": [250, 400, 550], "gas_pressure_Pa": 10, "log10_collisions_with_a_site_per_second": [4.1, 4.1, 4.0], "the_whole_molecule": {"vibrations": "estimated", "entropy_of_adsorption_J_per_mol_K_at_400_C_and_1_bar": -218, "desorption": {"log10_prefactor_per_second_at_400_C": 19.3, "arrhenius_activation_energy_eV_at_400_C": {"r²SCAN+rVV10": 5.85, "rev-vdW-DF2": 4.97, "optB88-vdW": 5.24}, "log10_rate_constant_per_second": {"r²SCAN+rVV10": [-37.1, -24.5, -16.5], "rev-vdW-DF2": [-28.6, -18.0, -11.2], "optB88-vdW": [-31.3, -20.0, -12.8], "spread": [8.5, 6.5, 5.3]}}, "log10_share_of_sites_taken_if_it_did_not_react": {"r²SCAN+rVV10": [0.0, 0.0, 0.0], "rev-vdW-DF2": [0.0, 0.0, 0.0], "optB88-vdW": [0.0, 0.0, 0.0], "spread": [0.0, 0.0, 0.0]}}}, "notes_on_the_results": {"doubts": ["The program warned of the electronic state or energy of the layer alone (density in vacuum).", "No reaction with lasting products was found, which doesn't show that there is none."]}}, "run_times": ["annealing of the layer with the learned potential PET-MAD and D3(BJ), 2 runs (230 to 244 atoms): 786 to 928 s each on 16 vCPUs (AMD EPYC).", "search for the precursor's poses on the layer with the learned potential PET-MAD and D3(BJ), 2 runs (236 to 250 atoms): 1,220 to 1,376 s each on 16 vCPUs (AMD EPYC).", "search for the precursor's reaction in the layer with the learned potential PET-MAD and D3(BJ), 2 runs (236 to 250 atoms): 4,459 to 4,467 s each on 16 vCPUs (AMD EPYC).", "r²SCAN+rVV10 relaxation of a molecule in the DFT code, with the learned potential PET-MAD choosing the steps (6 atoms): 102 s on 8 vCPUs (AMD EPYC).", "r²SCAN+rVV10 single point of a molecule in the DFT code, with a search for lower electronic states (6 atoms): 49 s on 8 vCPUs (AMD EPYC).", "r²SCAN+rVV10 relaxation, with the learned potential PET-MAD choosing the steps, 7 runs (236 to 250 atoms): 715 to 1,445 s each on 32 vCPUs (AMD EPYC, Intel Xeon).", "anneals by molecular dynamics, and relaxations with a learned potential, and not DFT, 4 runs (236 to 250 atoms): 193 to 215 s each on one shared H100.", "r²SCAN+rVV10 single point, with a search for lower electronic states, 4 runs (236 to 250 atoms): 466 to 801 s each on 32 vCPUs (AMD EPYC, Intel Xeon).", "r²SCAN+rVV10 relaxation, with the learned potential PET-MAD choosing the steps, 2 runs (230 to 244 atoms): 113 to 140 s each on 16 vCPUs (AMD EPYC).", "r²SCAN+rVV10 single point, with a search for lower electronic states, 2 runs (230 to 244 atoms): 1,089 to 1,177 s each on 16 vCPUs (AMD EPYC).", "r²SCAN+rVV10 search for a saddle in the DFT code, with the learned potential PET-MAD choosing the steps, 2 runs (250 atoms): 2,128 to 2,764 s each on 32 vCPUs (AMD EPYC).", "rev-vdW-DF2 single point, with a search for lower electronic states, 2 runs (230 to 244 atoms): 337 to 642 s each on 16 vCPUs (AMD EPYC, Intel Xeon).", "optB88-vdW single point, with a search for lower electronic states, 2 runs (230 to 244 atoms): 450 to 569 s each on 16 vCPUs (AMD EPYC, Intel Xeon).", "rev-vdW-DF2 single point of a molecule in the DFT code, with a search for lower electronic states (6 atoms): 35 s on 8 vCPUs (AMD EPYC).", "optB88-vdW single point of a molecule in the DFT code, with a search for lower electronic states (6 atoms): 52 s on 8 vCPUs (AMD EPYC).", "rev-vdW-DF2 single point, with a search for lower electronic states, 4 runs (236 to 250 atoms): 361 to 836 s each on 32 vCPUs (AMD EPYC, Intel Xeon).", "optB88-vdW single point, with a search for lower electronic states, 4 runs (236 to 250 atoms): 280 to 397 s each on 32 vCPUs (AMD EPYC, Intel Xeon)."]}